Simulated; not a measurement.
{"material": "amorphous La₀.₈Mg₀.₂O₁.₄ on Ga₂AsSb", "family": "amorphous insulators on silicon, germanium and other cubic channels", "design": {"channel": "Ga2AsSb", "host": "La", "guest": "Mg", "share": 0.2, "nitrogen": 0}, "what": "one cell of amorphous La₀.₈Mg₀.₂O₁.₄", "formula": "La32Mg8O56", "method": "Quenched from the melt with the learned potential PET-MAD, which also gave the vibrations, and relaxed with its cell in r²SCAN (our DFT code). The gap with vibrations is from one snapshot, so its difference from the gap at rest is noisy. A gap is at Γ. It passes over one filled level for every 20 anions, and up to as many empty ones that are spread over fewer than ten atoms. The optical permittivity is from r²SCAN in VASP.", "check_against_measurements": {"summary": "This method failed its check, against internal photoemission from one group on 12 channels and photoemission from seven groups on silicon. Between channels, a change in the insulator's conduction edge over the channel's valence edge was 0.68 eV off (root mean square), where 0.5 was allowed and predicting no change gives 0.70. A change of insulator was 0.69 eV off for electrons, against 0.64, and 0.87 for holes, against 0.92. Without silica, both were about twice as far off as predicting no change. Against internal photoemission, the conduction edges of insulators other than silica lay 0.5 eV too low on silicon, on average, and 0.5 eV too high on germanium. Barriers for holes were 0.7 eV too high on average, and Al₂O₃'s and HfO₂'s on silicon 0.9 to 2.3 eV too high. Nine of the alloy channels weren't compared, SiGe among them. The channel's gap, which the barrier for electrons subtracts, is unchecked, as are the density, the permittivity and the bonds.", "properties": {}}, "caveats": ["By our own rule, a cell is partly crystallised if its cations' strongest Bragg peak is over half a perfect crystal's. Glassy ones have 0.15 to 0.4 of it, and some lie between.", "The hybrid's gaps of these glasses can miss those of real films by about 2 eV either way. Silica's is 9.9 eV against a measured 8.9 (Afanas'ev and Stesmans, 2000)."], "quench_ps": 13.8, "partly_crystallised": false, "density_g_cm3": 5.425, "optical_permittivity_zz": 3.814, "gap_ev": {"r2scan": 3.465, "hse06": 4.447, "dielectric_dependent_pbe0": 5.286, "dielectric_dependent_pbe0_with_vibrations": 5.199}, "cations": {"La": {"anions_around": 5.906, "median_bond_angstrom": 2.441}, "Mg": {"anions_around": 4.0, "median_bond_angstrom": 1.974}}, "largest_force_left_ev_angstrom": 0.013, "structure_from_learned_potential": {"lattice_angstrom": [[11.817, 0.0, 0.0], [0.0, 11.817, 0.0], [0.0, 0.0, 11.817]], "sites_fractional": [["O", 0.564, 0.4018, 0.8042], ["O", 0.2351, 0.9809, 0.1741], ["La", 0.8518, 0.5166, 0.6606], ["La", 0.0801, 0.6223, 0.1305], ["O", 0.2957, 0.5553, 0.7302], ["Mg", 0.4451, 0.4524, 0.3854], ["Mg", 0.9016, 0.6598, 0.9215], ["O", 0.4043, 0.2153, 0.8282], ["La", 0.9027, 0.104, 0.8932], ["La", 0.1288, 0.9016, 0.0119], ["O", 0.2269, 0.7676, 0.3551], ["La", 0.4733, 0.6212, 0.6083], ["O", 0.5508, 0.7231, 0.4633], ["La", 0.5876, 0.8729, 0.3227], ["Mg", 0.9413, 0.2641, 0.5885], ["O", 0.4549, 0.6375, 0.9294], ["La", 0.8642, 0.0181, 0.5137], ["O", 0.8856, 0.9571, 0.7199], ["O", 0.5517, 0.5176, 0.2746], ["O", 0.2664, 0.2931, 0.63], ["La", 0.2858, 0.8582, 0.5135], ["O", 0.4117, 0.4311, 0.0697], ["Mg", 0.7415, 0.6095, 0.1425], ["La", 0.4618, 0.3139, 0.6583], ["La", 0.1184, 0.658, 0.7797], ["O", 0.2517, 0.7463, 0.073], ["La", 0.6899, 0.289, 0.4754], ["O", 0.7181, 0.199, 0.9176], ["O", 0.2599, 0.5416, 0.2103], ["O", 0.5138, 0.9596, 0.8273], ["Mg", 0.2368, 0.6056, 0.3571], ["O", 0.9167, 0.6873, 0.7603], ["La", 0.7673, 0.7993, 0.6762], ["La", 0.7732, 0.1186, 0.2253], ["La", 0.3973, 0.1199, 0.2763], ["Mg", 0.058, 0.4074, 0.8683], ["O", 0.4257, 0.9798, 0.4303], ["La", 0.9551, 0.4053, 0.3327], ["O", 0.0744, 0.9643, 0.4669], ["O", 0.6765, 0.969, 0.152], ["La", 0.0823, 0.9419, 0.6973], ["La", 0.6923, 0.6052, 0.4057], ["La", 0.8407, 0.8468, 0.1328], ["La", 0.0651, 0.0181, 0.2646], ["O", 0.3367, 0.5443, 0.4695], ["O", 0.0251, 0.5469, 0.9518], ["O", 0.0962, 0.0431, 0.8728], ["O", 0.8921, 0.5626, 0.191], ["O", 0.8632, 0.1957, 0.4446], ["O", 0.9918, 0.7731, 0.9988], ["O", 0.8598, 0.9698, 0.3264], ["O", 0.8096, 0.4553, 0.4632], ["O", 0.124, 0.7549, 0.6013], ["O", 0.7127, 0.7302, 0.2531], ["La", 0.374, 0.4433, 0.8845], ["La", 0.1757, 0.162, 0.505], ["O", 0.1996, 0.83, 0.8336], ["O", 0.8057, 0.4677, 0.8526], ["La", 0.5118, 0.9958, 0.6222], ["O", 0.8006, 0.3137, 0.6606], ["O", 0.9388, 0.0296, 0.0865], ["O", 0.8402, 0.7134, 0.5178], ["O", 0.0259, 0.8177, 0.2286], ["Mg", 0.2877, 0.8324, 0.2147], ["Mg", 0.7226, 0.3255, 0.8077], ["O", 0.0346, 0.1414, 0.6475], ["O", 0.2612, 0.0283, 0.6388], ["O", 0.4127, 0.803, 0.6638], ["O", 0.0818, 0.5645, 0.4011], ["O", 0.9695, 0.276, 0.9111], ["O", 0.4486, 0.8048, 0.2163], ["O", 0.6092, 0.1863, 0.3141], ["O", 0.5492, 0.4384, 0.5172], ["O", 0.396, 0.32, 0.301], ["O", 0.0606, 0.3292, 0.4916], ["La", 0.425, 0.6256, 0.135], ["La", 0.2116, 0.1874, 0.8021], ["O", 0.5715, 0.1784, 0.5984], ["O", 0.6835, 0.9392, 0.5517], ["O", 0.2075, 0.3511, 0.9174], ["La", 0.8745, 0.399, 0.0468], ["O", 0.0607, 0.4006, 0.1628], ["La", 0.5382, 0.1177, 0.9414], ["La", 0.0134, 0.7513, 0.422], ["La", 0.5712, 0.3477, 0.1699], ["La", 0.3909, 0.8103, 0.8583], ["O", 0.0429, 0.4708, 0.713], ["O", 0.1971, 0.1737, 0.3065], ["O", 0.6629, 0.6305, 0.695], ["O", 0.6792, 0.4786, 0.0645], ["La", 0.6441, 0.5747, 0.8913], ["O", 0.4563, 0.1821, 0.1021], ["O", 0.8053, 0.3135, 0.2081], ["La", 0.1782, 0.4655, 0.5698], ["La", 0.2455, 0.3463, 0.1608], ["O", 0.7613, 0.6983, 0.0001]]}, "structure_after_r2scan": {"lattice_angstrom": [[11.564, -0.166, -0.292], [-0.166, 12.251, 0.107], [-0.292, 0.107, 11.971]], "sites_fractional": [["O", 0.563, 0.4073, 0.8066], ["O", 0.2495, 0.9776, 0.1801], ["La", 0.8469, 0.517, 0.6588], ["La", 0.0743, 0.6442, 0.1391], ["O", 0.3015, 0.5697, 0.725], ["Mg", 0.435, 0.4353, 0.3859], ["Mg", 0.9093, 0.6711, 0.9208], ["O", 0.3868, 0.221, 0.8522], ["La", 0.8973, 0.1101, 0.9299], ["La", 0.1437, 0.9078, 0.0068], ["O", 0.2262, 0.7612, 0.3525], ["La", 0.4781, 0.6075, 0.5976], ["O", 0.5783, 0.7054, 0.4667], ["La", 0.5969, 0.8592, 0.3494], ["Mg", 0.9399, 0.2606, 0.595], ["O", 0.4581, 0.6413, 0.9333], ["La", 0.8545, 0.0155, 0.4893], ["O", 0.8932, 0.9349, 0.6686], ["O", 0.539, 0.5112, 0.2807], ["O", 0.2603, 0.3029, 0.647], ["La", 0.2823, 0.8606, 0.5093], ["O", 0.4058, 0.4391, 0.0669], ["Mg", 0.7537, 0.6189, 0.1342], ["La", 0.4593, 0.2959, 0.6816], ["La", 0.1202, 0.67, 0.7696], ["O", 0.2476, 0.7491, 0.0879], ["La", 0.6807, 0.2822, 0.4885], ["O", 0.7234, 0.2183, 0.918], ["O", 0.2492, 0.5428, 0.21], ["O", 0.5169, 0.9592, 0.8158], ["Mg", 0.2338, 0.6027, 0.3576], ["O", 0.9177, 0.6881, 0.76], ["La", 0.763, 0.7872, 0.6522], ["La", 0.7238, 0.1246, 0.212], ["La", 0.4021, 0.115, 0.2796], ["Mg", 0.0391, 0.4272, 0.8768], ["O", 0.4289, 0.9626, 0.4169], ["La", 0.9487, 0.403, 0.3408], ["O", 0.0587, 0.9652, 0.4625], ["O", 0.7289, 0.017, 0.042], ["La", 0.0867, 0.9561, 0.6964], ["La", 0.7023, 0.5949, 0.3802], ["La", 0.8355, 0.8621, 0.1204], ["La", 0.0785, 0.0105, 0.265], ["O", 0.3343, 0.5322, 0.4652], ["O", 0.02, 0.5554, 0.9717], ["O", 0.0912, 0.048, 0.8729], ["O", 0.8888, 0.5529, 0.2062], ["O", 0.8587, 0.1968, 0.4574], ["O", 0.9966, 0.7852, 0.0031], ["O", 0.7922, 0.9654, 0.3021], ["O", 0.7997, 0.4482, 0.4612], ["O", 0.1251, 0.7619, 0.6001], ["O", 0.7152, 0.7308, 0.239], ["La", 0.3715, 0.4542, 0.8805], ["La", 0.1768, 0.1708, 0.513], ["O", 0.2092, 0.8382, 0.8318], ["O", 0.8141, 0.4684, 0.8579], ["La", 0.5124, 0.9978, 0.6157], ["O", 0.8053, 0.3217, 0.6646], ["O", 0.9779, 0.0218, 0.091], ["O", 0.8407, 0.6918, 0.5128], ["O", 0.0053, 0.8165, 0.2399], ["Mg", 0.3012, 0.8329, 0.2235], ["Mg", 0.7287, 0.3337, 0.8073], ["O", 0.0454, 0.1487, 0.6567], ["O", 0.2773, 0.0266, 0.6138], ["O", 0.4262, 0.7958, 0.6456], ["O", 0.078, 0.5643, 0.4088], ["O", 0.979, 0.2777, 0.9206], ["O", 0.4608, 0.7966, 0.2204], ["O", 0.5985, 0.1571, 0.3512], ["O", 0.5303, 0.4105, 0.5267], ["O", 0.393, 0.3135, 0.2822], ["O", 0.0581, 0.3325, 0.4991], ["La", 0.4216, 0.6317, 0.1344], ["La", 0.1838, 0.2141, 0.8215], ["O", 0.581, 0.1718, 0.627], ["O", 0.6744, 0.9289, 0.5361], ["O", 0.1988, 0.3774, 0.9262], ["La", 0.8694, 0.399, 0.0569], ["O", 0.042, 0.375, 0.1748], ["La", 0.5617, 0.1088, 0.9397], ["La", 0.0101, 0.7444, 0.4246], ["La", 0.5635, 0.3608, 0.1656], ["La", 0.4051, 0.8041, 0.8342], ["O", 0.0437, 0.4852, 0.7202], ["O", 0.204, 0.1538, 0.3249], ["O", 0.6636, 0.6207, 0.6979], ["O", 0.6776, 0.4893, 0.0682], ["La", 0.649, 0.5742, 0.8904], ["O", 0.5263, 0.1576, 0.1217], ["O", 0.7802, 0.3079, 0.2065], ["La", 0.1768, 0.4682, 0.5774], ["La", 0.2321, 0.3633, 0.1496], ["O", 0.7683, 0.7014, 0.995]]}, "run_times": ["r²SCAN and HSE06 on the channel's crystal in our DFT code (8 atoms): 91 s on 16 vCPUs (AMD EPYC).", "melt, quench and vibrations of the glass with PET-MAD, 6 runs (96 atoms): 672 to 782 s each on 4 vCPUs (Intel Xeon).", "r²SCAN relaxation of the glass in our DFT code, 6 runs (96 atoms): 94 to 1,003 s each on 16 vCPUs (AMD EPYC).", "levels of the glass in our DFT code, once with HSE06 and twice with dielectric-dependent PBE0, 6 runs (96 atoms): 298 to 543 s each on 16 vCPUs (AMD EPYC, Intel Xeon).", "melt and quench of the insulator on the channel with PET-MAD, 10 runs (232 atoms): 856 to 1,447 s each on 16 vCPUs (AMD EPYC, Intel Xeon).", "r²SCAN relaxation of the stack in our DFT code, 10 runs (232 atoms): 321 to 669 s each on 16 vCPUs (Intel Xeon)."]}